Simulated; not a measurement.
{"formula": "Pd4AuSb", "space_group": "C2/m", "property": "optical response and colour of a metal", "method": {"name": "r²SCAN", "program": "dft", "known_error": "In our tests on 21 metals, its reflectance near 633 nm missed the measured one by 4 percentage points in the median, but by 19 to 28 in copper, TiN and AuAl₂, and in an earlier test by 38 in VN."}, "notes": ["The spectrum is that of independent particles, without local fields or spin–orbit coupling. The free electrons' damping isn't calculated, but taken as 0.1 eV. The transitions between bands are smeared by 0.1 eV, and their lifetimes, which would smooth peaks and dips, are left out.", "A reflectance is a flat surface's at normal incidence, and the colour is that of its mirror reflection in daylight. They and ε are means over polarisations. The film is free-standing and has that mean ε, and the sunlight is AM1.5G. The sphere is far smaller than the wavelength, and a value for a range is a mean over photon energy.", "The lowest plasmon is taken as the first energy at which ε₁ rises through zero with an ε₂ under 2, or under 5 if that zero is sharp."], "structure": {"cell": {"a": 8.884, "b": 3.981, "c": 5.82, "beta": 109.09}, "sites": [["Pd", "4i", 0.335, 0, 0.1699], ["Pd", "4i", 0.3335, 0, 0.6661], ["Au", "2a", 0, 0, 0], ["Sb", "2c", 0, 0, 0.5]], "relaxed_in": "r²SCAN", "starting_structure": "a calculated one from the Alexandria database"}, "values": {"unscreened_plasma_energy_of_free_electrons_eV": 5.26, "least_unscreened_plasma_energy_over_polarisations_eV": 4.27, "polarisation_of_plasmon_and_onset": "in the direction in which the crystal conducts best", "lowest_plasmon_eV": null, "interband_onset_eV": null, "reflectance_percent": {"450 nm": 51, "550 nm": 58, "633 nm": 63, "650 nm": 64}, "permittivity_at_633_nm": {"ε1": -8.8, "ε2": 16}, "interband_ε2": {"0.5 eV": 72, "0.75 eV": 60, "1 eV": 41, "1.25 eV": 33, "1.5 eV": 24, "2 eV": 16, "3 eV": 11, "5 eV": 6.9}, "plasmonic_quality_−ε1/ε2_at_633_nm": 0.53, "colour_CIELAB": {"L*": 81, "a*": 1, "b*": 7, "C*": 7}, "sunlight_absorbed_by_an_opaque_piece_percent": 34, "daylight_through_a_10_nm_film_percent": 29, "width_of_hyperbolic_range_eV": 0.0, "absorption_of_a_small_sphere_in_water_um2_per_um3": {"400 to 700 nm": 20, "700 to 1350 nm": 4.3}, "mean_interband_ε2_from_800_to_2500_nm": 45}, "ground_state": {"method": "r²SCAN", "program": "dft", "energy_above_hull_meV_per_atom": 55, "magnetic_order": "none"}, "notes_on_the_results": {"notes": ["The free electrons' plasma energy is 5.26 eV (6.1 along a, 5.3 along b and 4.3 perpendicular to the ab plane). The plasmon is given for light polarised in the direction in which the crystal conducts best. That polarisation's ε₁ first rises through zero at 5.36 eV, but with an ε₂ of 5.4 that is too damped to count as a plasmon. That polarisation has no plasmon up to 24 eV.", "For light polarised in the direction in which the crystal conducts best, the ε₂ of the transitions between bands is already over 1 at 0.3 eV, the lowest energy that is looked at, so no onset is given.", "At 633 nm, depending on the polarisation, the reflectance runs from 57 to 66%, a contrast of 9 points.", "The absorption of a small sphere of it in water has no strong, clear peak between 0.5 and 5 eV, but rises to 63 μm² per μm³ by 5 eV. The sphere's plasmon needs ε₁ near −3.5 and a small ε₂.", "From 5.02 eV to 7.38 eV, ε₁ is negative for one polarisation and positive for another, and that is the widest of several such stretches. But to count as hyperbolic it has to be larger in size than ε₂ in both, and no such range is 0.05 eV wide. Within that stretch it comes nearest at 6.66 eV, where ε is −0.49 + 4.5i at 3° from c and 0.53 + 4.8i nearly perpendicular to the bc plane."]}, "run_times": {"this_property": ["r²SCAN single point with independent-particle optics (6 atoms, 648 k-points, 324-point k-mesh for the optics, 105 bands, k·p interpolation between the k-points): 3.2 min on 4 vCPUs (Intel Xeon)."]}}